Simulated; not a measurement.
{"material": "amorphous Hf₀.₈Ca₀.₂O₁.₈ on 4H-SiC", "family": "amorphous insulators on GaN and silicon carbide", "design": {"channel": "4H-SiC", "host": "Hf", "guest": "Ca", "share": 0.2, "nitrogen": 0}, "what": "one cell of amorphous Hf₀.₈Ca₀.₂O₁.₈", "formula": "Ca7Hf28O63", "method": "Quenched from the melt with the learned potential PET-MAD, which also gave the vibrations, and relaxed with its cell in r²SCAN (our DFT code). The gap with vibrations is from one snapshot, so its difference from the gap at rest is noisy. A gap is at Γ. It passes over one filled level for every 20 anions, and up to as many empty ones that are spread over fewer than ten atoms. The optical permittivity is from r²SCAN in VASP.", "check_against_measurements": {"summary": "Barriers for holes were compared with 18 photoemission values from three groups, mostly of simple oxides on GaN. A change of insulator within one group's values was 0.63 eV off, against 1.03 eV for predicting no change, but among the metal oxides alone it was hardly better than predicting no change. Barriers for electrons failed the same check (1.6 eV off, no better than no change), and oxynitrides, the interface's own dipole and the other properties are unchecked.", "properties": {"barrier for holes": {"bar": "missed, with an error in a change of 0.63 eV, where 0.5 was allowed and predicting no change gives 1.03", "least_change_taken_as_resolved": "0.65 eV"}}, "failed": {"barrier for electrons": "an error in a change of 1.63 eV, against a bar of 0.50 and 1.60 for predicting no change"}}, "known_limit": "Against 12 measured cases on GaN and SiC, ten of this method's conduction edges were within about 0.8 eV, as often high as low. MgO's was about 3 eV too low, and that of an oxide of Al and Ti 1.5 eV too high. So a change in the barrier for electrons between insulators was no better than predicting none.", "caveats": ["By our own rule, a cell is partly crystallised if its cations' strongest Bragg peak is over half a perfect crystal's. Glassy ones have 0.15 to 0.4 of it, and some lie between.", "The hybrid's gaps of these glasses can miss those of real films by about 2 eV either way. Silica's is 9.9 eV against a measured 8.9 (Afanas'ev and Stesmans, 2000), and MgO's barriers on GaN are 2.3 eV for holes and 0.1 for electrons, against a measured 1.2 and 2.8 (Supardan and colleagues, 2019)."], "quench_ps": 14.4, "partly_crystallised": false, "density_g_cm3": 7.983, "optical_permittivity_zz": 3.935, "gap_ev": {"r2scan": 4.669, "hse06": 5.747, "dielectric_dependent_pbe0": 6.544, "dielectric_dependent_pbe0_with_vibrations": 6.178}, "cations": {"Ca": {"anions_around": 6.143, "median_bond_angstrom": 2.385}, "Hf": {"anions_around": 6.286, "median_bond_angstrom": 2.096}}, "largest_force_left_ev_angstrom": 0.036, "structure_from_learned_potential": {"lattice_angstrom": [[10.939, 0.0, 0.0], [0.0, 10.939, 0.0], [0.0, 0.0, 10.939]], "sites_fractional": [["O", 0.6269, 0.9397, 0.6972], ["Hf", 0.9728, 0.6991, 0.7422], ["O", 0.6011, 0.1957, 0.8308], ["O", 0.4643, 0.507, 0.1125], ["Hf", 0.4121, 0.9118, 0.2945], ["Hf", 0.1308, 0.8644, 0.5033], ["O", 0.439, 0.2754, 0.1589], ["Hf", 0.1675, 0.4569, 0.6378], ["O", 0.6726, 0.5098, 0.2617], ["O", 0.802, 0.8568, 0.0208], ["Hf", 0.9784, 0.0516, 0.2319], ["O", 0.9692, 0.5305, 0.6098], ["O", 0.1342, 0.4299, 0.9583], ["O", 0.5709, 0.0139, 0.2858], ["O", 0.2179, 0.5909, 0.1064], ["Hf", 0.8171, 0.6718, 0.9772], ["Hf", 0.8942, 0.3997, 0.7342], ["Hf", 0.8346, 0.2551, 0.455], ["O", 0.3656, 0.767, 0.1869], ["Hf", 0.9627, 0.6069, 0.4337], ["O", 0.1312, 0.0215, 0.6119], ["O", 0.8181, 0.9646, 0.2592], ["Hf", 0.5216, 0.4066, 0.2649], ["Ca", 0.2024, 0.1696, 0.5016], ["O", 0.2346, 0.377, 0.2302], ["O", 0.4737, 0.3343, 0.436], ["O", 0.532, 0.8147, 0.4183], ["O", 0.8116, 0.7013, 0.3895], ["O", 0.7842, 0.2858, 0.6368], ["Hf", 0.4214, 0.2492, 0.7441], ["O", 0.0042, 0.6927, 0.9874], ["O", 0.39, 0.3355, 0.9025], ["Ca", 0.2542, 0.5858, 0.3129], ["O", 0.1478, 0.4439, 0.4577], ["O", 0.6265, 0.5818, 0.5349], ["O", 0.3464, 0.0788, 0.7856], ["O", 0.0205, 0.9574, 0.386], ["O", 0.1275, 0.1668, 0.2886], ["O", 0.8468, 0.5446, 0.1019], ["Hf", 0.3009, 0.4164, 0.047], ["Hf", 0.0499, 0.2603, 0.9514], ["Hf", 0.4792, 0.6896, 0.0625], ["Ca", 0.8287, 0.8996, 0.457], ["O", 0.8929, 0.2189, 0.2775], ["O", 0.287, 0.3115, 0.6377], ["O", 0.0416, 0.9476, 0.0941], ["Hf", 0.3104, 0.6924, 0.7774], ["O", 0.635, 0.6422, 0.9422], ["Hf", 0.6823, 0.9249, 0.1526], ["Hf", 0.9383, 0.9684, 0.9348], ["O", 0.121, 0.6998, 0.4198], ["O", 0.8031, 0.7675, 0.8001], ["O", 0.8081, 0.0625, 0.8266], ["O", 0.0628, 0.3411, 0.7522], ["O", 0.3841, 0.6037, 0.9208], ["O", 0.2136, 0.2265, 0.0406], ["O", 0.6369, 0.0656, 0.0487], ["Hf", 0.1916, 0.9742, 0.7765], ["Ca", 0.187, 0.8047, 0.0688], ["O", 0.9654, 0.776, 0.5765], ["O", 0.4576, 0.5559, 0.3639], ["O", 0.3343, 0.0062, 0.1459], ["Ca", 0.5643, 0.4473, 0.9085], ["O", 0.9869, 0.3557, 0.1256], ["O", 0.6882, 0.3347, 0.0655], ["O", 0.5319, 0.854, 0.9706], ["O", 0.2504, 0.828, 0.6558], ["Ca", 0.4449, 0.8934, 0.5899], ["Hf", 0.6884, 0.1114, 0.6864], ["O", 0.3274, 0.5604, 0.6259], ["O", 0.8704, 0.3091, 0.8905], ["O", 0.2923, 0.8998, 0.4252], ["O", 0.7337, 0.0955, 0.4968], ["O", 0.3747, 0.1162, 0.3687], ["Hf", 0.6274, 0.663, 0.3714], ["O", 0.0332, 0.8649, 0.813], ["Hf", 0.4797, 0.4831, 0.554], ["O", 0.0381, 0.5424, 0.2685], ["Hf", 0.0442, 0.5375, 0.0818], ["O", 0.5185, 0.1418, 0.5969], ["O", 0.8797, 0.4275, 0.3821], ["O", 0.6693, 0.28, 0.3266], ["O", 0.1398, 0.6115, 0.756], ["O", 0.009, 0.2501, 0.4848], ["Hf", 0.8022, 0.3881, 0.1981], ["Hf", 0.6214, 0.8014, 0.8181], ["Hf", 0.2919, 0.1767, 0.2023], ["Hf", 0.0607, 0.3479, 0.3165], ["O", 0.5315, 0.397, 0.7037], ["Ca", 0.4414, 0.04, 0.97], ["O", 0.4858, 0.7364, 0.7221], ["O", 0.0771, 0.0914, 0.8735], ["O", 0.2765, 0.8431, 0.8901], ["O", 0.6144, 0.7543, 0.1877], ["Hf", 0.5511, 0.1587, 0.4121], ["O", 0.9047, 0.1284, 0.0445], ["Hf", 0.7403, 0.1879, 0.965], ["O", 0.8718, 0.554, 0.8318]]}, "structure_after_r2scan": {"lattice_angstrom": [[10.968, 0.034, -0.135], [0.034, 10.924, -0.214], [-0.135, -0.214, 10.92]], "sites_fractional": [["O", 0.6207, 0.9464, 0.7131], ["Hf", 0.9715, 0.6962, 0.7378], ["O", 0.6083, 0.2082, 0.8261], ["O", 0.4674, 0.5027, 0.1082], ["Hf", 0.4104, 0.9137, 0.2994], ["Hf", 0.1298, 0.864, 0.501], ["O", 0.4348, 0.276, 0.1578], ["Hf", 0.167, 0.4552, 0.6398], ["O", 0.6736, 0.5119, 0.2631], ["O", 0.7953, 0.8576, 0.0119], ["Hf", 0.9759, 0.0492, 0.228], ["O", 0.9673, 0.53, 0.6129], ["O", 0.1327, 0.4225, 0.9624], ["O", 0.5695, 0.0128, 0.2828], ["O", 0.2199, 0.5832, 0.1126], ["Hf", 0.8205, 0.6692, 0.9767], ["Hf", 0.8983, 0.3965, 0.7372], ["Hf", 0.8362, 0.2563, 0.4527], ["O", 0.3683, 0.7663, 0.1886], ["Hf", 0.9644, 0.6057, 0.4371], ["O", 0.1158, 0.0205, 0.6148], ["O", 0.8163, 0.9647, 0.2498], ["Hf", 0.5258, 0.4054, 0.2646], ["Ca", 0.1967, 0.154, 0.4986], ["O", 0.2339, 0.373, 0.2363], ["O", 0.4797, 0.3378, 0.4361], ["O", 0.5297, 0.8208, 0.4231], ["O", 0.8107, 0.6991, 0.392], ["O", 0.7861, 0.2862, 0.6345], ["Hf", 0.4199, 0.2498, 0.7379], ["O", 0.0053, 0.6938, 1.0], ["O", 0.3873, 0.3376, 0.8986], ["Ca", 0.2534, 0.5823, 0.3183], ["O", 0.14, 0.4537, 0.4599], ["O", 0.628, 0.5878, 0.5386], ["O", 0.3452, 0.0797, 0.7753], ["O", 0.0202, 0.9586, 0.3826], ["O", 0.128, 0.1635, 0.2854], ["O", 0.8463, 0.5419, 0.0978], ["Hf", 0.3012, 0.4073, 0.0509], ["Hf", 0.0465, 0.2557, 0.9568], ["Hf", 0.4838, 0.6862, 0.0665], ["Ca", 0.8319, 0.9016, 0.446], ["O", 0.8933, 0.219, 0.2748], ["O", 0.2839, 0.3072, 0.631], ["O", 0.0417, 0.9438, 0.0908], ["Hf", 0.3123, 0.699, 0.7746], ["O", 0.6372, 0.64, 0.9411], ["Hf", 0.6738, 0.9254, 0.1445], ["Hf", 0.9365, 0.9631, 0.9321], ["O", 0.1199, 0.7011, 0.4146], ["O", 0.8039, 0.7644, 0.7964], ["O", 0.8104, 0.0621, 0.8236], ["O", 0.0656, 0.3398, 0.7492], ["O", 0.3797, 0.6206, 0.9235], ["O", 0.2171, 0.2206, 0.0386], ["O", 0.6326, 0.0688, 0.0421], ["Hf", 0.1873, 0.9777, 0.7756], ["Ca", 0.1915, 0.8022, 0.0632], ["O", 0.968, 0.7731, 0.5735], ["O", 0.4598, 0.5571, 0.3631], ["O", 0.3331, 0.0027, 0.1462], ["Ca", 0.5687, 0.4403, 0.9112], ["O", 0.9881, 0.3529, 0.1267], ["O", 0.6881, 0.3327, 0.069], ["O", 0.5363, 0.8532, 0.9827], ["O", 0.2495, 0.8306, 0.6528], ["Ca", 0.4437, 0.9042, 0.5988], ["Hf", 0.6909, 0.1129, 0.6854], ["O", 0.327, 0.5597, 0.6261], ["O", 0.8715, 0.3078, 0.8905], ["O", 0.2879, 0.9131, 0.4284], ["O", 0.7349, 0.0949, 0.4948], ["O", 0.3778, 0.1187, 0.3675], ["Hf", 0.6271, 0.6664, 0.3752], ["O", 0.0371, 0.859, 0.8145], ["Hf", 0.4833, 0.4885, 0.5551], ["O", 0.0336, 0.5388, 0.2689], ["Hf", 0.0458, 0.5361, 0.0843], ["O", 0.52, 0.1404, 0.5947], ["O", 0.8794, 0.428, 0.3843], ["O", 0.6709, 0.2799, 0.3277], ["O", 0.1425, 0.6145, 0.758], ["O", 0.0116, 0.2519, 0.4828], ["Hf", 0.8057, 0.3942, 0.1984], ["Hf", 0.6245, 0.804, 0.8249], ["Hf", 0.2919, 0.1745, 0.2041], ["Hf", 0.0618, 0.3458, 0.3169], ["O", 0.5264, 0.3997, 0.7029], ["Ca", 0.4294, 0.0313, 0.967], ["O", 0.4862, 0.742, 0.725], ["O", 0.0719, 0.0879, 0.8747], ["O", 0.2816, 0.8575, 0.8895], ["O", 0.6191, 0.7551, 0.1938], ["Hf", 0.555, 0.1601, 0.4115], ["O", 0.9052, 0.126, 0.044], ["Hf", 0.7397, 0.1853, 0.9655], ["O", 0.8786, 0.554, 0.8345]]}, "run_times": ["r²SCAN and HSE06 on the channel's crystal in our DFT code (8 atoms): 8 s on 16 vCPUs (Intel Xeon).", "melt, quench and vibrations of the glass with PET-MAD, 6 runs (98 atoms): 2,226 to 2,984 s each on 4 vCPUs (AMD EPYC).", "r²SCAN relaxation of the glass in our DFT code, 6 runs (98 atoms): 132 to 1,008 s each on 16 vCPUs (AMD EPYC, Intel Xeon).", "levels of the glass in our DFT code, once with HSE06 and twice with dielectric-dependent PBE0, 6 runs (98 atoms): 414 to 530 s each on 16 vCPUs (AMD EPYC).", "melt and quench of the insulator on the channel with PET-MAD, 10 runs (278 atoms): 1,299 to 1,849 s each on 16 vCPUs (AMD EPYC).", "r²SCAN relaxation of the stack in our DFT code, 10 runs (374 atoms): 225 to 592 s each on 16 vCPUs (AMD EPYC, Intel Xeon)."]}